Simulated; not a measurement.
{"formula": "KInSe2", "space_group": "C2/c", "property": "relaxed structure and ground state", "method": {"name": "B3LYP", "program": "dft", "in_general": "The crystal is relaxed with density functional theory in a plane-wave PAW code, using B3LYP, a hybrid functional that was fitted to molecules, with a fifth of exact exchange, with spin. DFT starts from a learned potential's guess (PET-MAD or PET-OMat) where that lies near the starting structure, and from the starting structure too where the guess goes far. A few collinear magnetic orders are tried wherever a moment survives, and the relaxation keeps the starting symmetry unless such an order lowers it. All this is at 0 K, for perfectly ordered crystals, without zero-point energy, spin–orbit coupling, a Hubbard U or long-range dispersion forces. Here r²SCAN relaxes each crystal first and searches its magnetic orders. B3LYP then relaxes it again on a coarser k-mesh, and its energy is corrected to the usual mesh by the change that r²SCAN shows between the two. In HSE06, where we tested it, that leaves an error of about 2 meV per atom in an insulator, and up to 20 in a metal. Where both functionals give a crystal no moments and a gap of over 0.15 eV, and r²SCAN shows that the coarser mesh displaces its structure, that is corrected in the same way."}, "values": {"volume_Å3_per_atom": 34.24, "density_g_per_cm3": 3.78, "formation_energy_eV_per_atom": -1.099, "band_gap_eV": 2.58, "least_direct_gap_eV": 2.58, "magnetic_order": "none"}, "structure": {"cell": {"a": 11.788, "b": 11.811, "c": 15.969, "beta": 99.72}, "sites": [["K", "8f", 0.0188, 0.1706, 0.3857], ["K", "8f", 0.2277, 0.424, 0.12], ["In", "8f", 0.1, 0.1923, 0.6535], ["In", "8f", 0.147, 0.4395, 0.8416], ["Se", "4e", 0, 0.4238, 0.25], ["Se", "4e", 0, 0.9418, 0.25], ["Se", "8f", 0.0589, 0.3069, 0.9455], ["Se", "8f", 0.1949, 0.0539, 0.5566], ["Se", "8f", 0.2421, 0.1805, 0.2581]], "relaxed_in": "B3LYP", "starting_structure": "a measured one from the Crystallography Open Database", "before_relaxation": {"space_group": "C2/c", "cell": {"a": 11.414, "b": 11.41, "c": 15.586, "beta": 100.6}, "sites": [["K", "8f", 0.0329, 0.1867, 0.3866], ["K", "8f", 0.2174, 0.4385, 0.1175], ["In", "8f", 0.1005, 0.1884, 0.656], ["In", "8f", 0.1477, 0.4368, 0.8438], ["Se", "4e", 0, 0.425, 0.25], ["Se", "4e", 0, 0.9499, 0.25], ["Se", "8f", 0.0493, 0.3126, 0.9466], ["Se", "8f", 0.2007, 0.0619, 0.5547], ["Se", "8f", 0.2372, 0.1881, 0.2497]]}}, "measured": ["Measured at an unlisted temperature: a = 11.414 Å, b = 11.410 Å, c = 15.586 Å and β = 100.60° (Hua Hsueh Hsueh Pao 58, 1005, 2000; COD 1526917). The relaxed volume is 9.8% larger. In the measured cell, the relaxed fractional coordinates put every atom within 0.25 Å of its measured place."], "notes_on_the_results": {"notes": ["Relaxed KInSe₂: space group C2/c, 32 atoms in the primitive cell, 34.24 Å³ per atom, 3.78 g/cm³", "Neighbours: K1 has 7 Se at 3.40 to 3.88 Å. K2 has 7 Se at 3.43 to 3.97 Å [1 more Se at 4.63 Å]. In1 and In2 have 4 Se at 2.61 to 2.64 Å [InSe₄ tetrahedron, angles 103 to 115°]. Se1, Se2 and Se5 have 2 In at 2.61 to 2.64 Å (104 to 106° apart) and 4 K at 3.45 to 3.68 Å. Se3 has 2 In at 2.62 Å (104° apart) and 3 K (1 at 3.40, 1 at 3.43 and 1 at 3.97 Å). Se4 has 2 In at 2.63 Å (106° apart) and 3 K (1 at 3.43, 1 at 3.46 and 1 at 3.88 Å).", "Formation energy: −1.099 eV per atom, from bcc K (space group Im-3m), tetragonal In (space group I4/mmm) and trigonal Se (space group P3_121).", "Magnetism: no moments.", "r²SCAN had relaxed the crystal to 32.16 Å³ per atom.", "Band gap (B3LYP): 2.58 eV, direct, at Γ. The valence bands are as high at a point near k = (0.2, 0.2, −0.13), to within 0.01 eV. On this structure r²SCAN's gap is 1.88 eV, and direct. Here k is in the reciprocal axes of the conventional cell."]}, "run_times": {"this_calculation": ["The learned potential PET-MAD, first guess at the structure, which DFT may not use (32 atoms): 15 s on 4 vCPUs (AMD EPYC).", "r²SCAN single point, 3 runs (32 atoms): from 26 s (48 k-points) to 33 s (12 k-points, spin-polarised) on 16 vCPUs, summing to 85 s.", "r²SCAN single point (32 atoms, 9 k-points): 16 s on 4 vCPUs (AMD EPYC).", "r²SCAN relaxation (32 atoms, 12 k-points, 8 steps): 19 s on 16 vCPUs (AMD EPYC).", "B3LYP relaxation (32 atoms, 9 k-points, 7 steps): 1.8 min on 32 vCPUs (AMD EPYC).", "r²SCAN single point with band energies, 2 runs (32 atoms, 12 k-points): 20 s (bands at 36 k-points) and 23 s (bands at 20 k-points) on 16 vCPUs.", "B3LYP single point with band energies (32 atoms, 9 k-points, bands at 1 k-point): 42 s on 32 vCPUs (AMD EPYC).", "Together these used 2.0 vCPU-hours."]}}